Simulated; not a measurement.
{"material": "amorphous Al₁O₀.₆N₀.₆ on monolayer MoTe₂", "family": "amorphous insulators on monolayer channels", "design": {"channel": "MoTe2", "host": "Al", "guest": "Al", "share": 0.5, "nitrogen": 0.5}, "what": "one periodic stack of amorphous Al₁O₀.₆N₀.₆ and monolayer MoTe₂, with two interfaces", "formula": "Al84Mo12H8N52O52Te24", "method": "A stack is periodic, with one perfect trigonal prismatic sheet of 12 formula units between the two faces of a film of the insulator. The film was melted and quenched alone by the learned potential PET-MAD, with every mass set to 25 u, and four hydrogens on each face, which extra anions balance (two H₂O in an oxide). Restraints kept it within 21 Å, the anions apart, and each hydrogen on an anion near its face. That potential, with D3's dispersion, laid the sheet on the film and set the stack's height. Then r²SCAN+rVV10 relaxed its atoms for up to about eight steps at Γ, and r²SCAN at one other k-point lined up the sheet and the film's middle by the potentials at their atoms. The insulator's edges are medians over 6 cells of the glass alone, which PET-MAD quenched and r²SCAN relaxed. They are from PBE0 with 1/ε∞ of exact exchange, in one snapshot of PET-MAD's zero-point and 300 K vibrations. The sheet is cut from the 2H crystal, as r²SCAN+rVV10 relaxes that. Its edges are the free sheet's in HSE06, each moved as spin–orbit coupling moves r²SCAN's. The code is our DFT code, but for the crystal, the spin–orbit shifts and the glass's ε∞, which are VASP's.", "check_against_measurements": {"summary": "This method failed its check, against 20 barriers for holes by photoemission on MoS₂ and WS₂ of one or more layers. A change of insulator was 1.31 eV off (root mean square), where 0.5 was allowed and predicting no change gives 1.28. The values were 1.0 eV off, and the worst, one each of TiO₂ and ZnO, 2.5 eV. Three changes of channel on silica were 0.95 eV off, against 0.57. Six conduction edges by internal photoemission were from 0.4 eV too low to 1.4 eV too high. These figures are from before hydrogen was tethered to the anions in the melt. The channel's gap, which the barrier for electrons subtracts, is unchecked, as are the density, the permittivity and the bonds.", "properties": {}}, "caveats": ["The barriers rest on the dipoles of the film's faces, which the potential and the assumed amount of hydrogen set, and the standard errors leave that out. The potential feels no long-range field, and nothing keeps a film unpolarised. So a stack's barriers are for the film's middle, between faces whose own can differ by 2 eV. An insulator that is grown on a sheet may meet it quite differently, and its screening of the sheet's gap isn't included.", "A stack has a gap if r²SCAN gives it over 0.3 eV at its one k-point. The others are averaged in, and the mean is unsound if they are the majority.", "By our own rule, a cell is partly crystallised if its cations' strongest Bragg peak is over half a perfect crystal's. Glassy ones have 0.15 to 0.4 of it, and some lie between.", "The hybrid's gaps of these glasses can miss those of real films by about 2 eV either way. Silica's is 9.9 eV against a measured 8.9 (Afanas'ev and Stesmans, 2000).", "The quick quench leaves defects in some films, such as molecules of water, or silicon with under four anions."], "this_stack": {"electron_barrier_ev": 1.08, "hole_barrier_ev": 2.243, "r2scan_gap_at_one_k_point_ev": 1.505}, "mean_of_all_stacks": {"electron_barrier_ev": 1.166, "hole_barrier_ev": 2.157, "percent_with_a_gap": 100.0}, "partly_crystallised": false, "strongest_bragg_peak_of_the_cations": 0.157, "closest_pair_across_without_hydrogen": {"atoms": "Te–O", "angstrom": 2.98}, "hydrogens_on_no_anion": 0, "oxygens_with_two_or_more_hydrogens": 0, "quench_ps": 14.4, "structure_from_learned_potential": {"lattice_angstrom": [[12.271, 0.0, 0.0], [-6.135, 10.627, 0.0], [0.0, 0.0, 27.555]], "sites_fractional": [["Mo", 0.1098, 0.6388, 0.0703], ["Te", 0.7796, 0.3076, 0.0062], ["Te", 0.7791, 0.3084, 0.1361], ["Mo", 0.2793, 0.9746, 0.07], ["Te", 0.9445, 0.641, 0.0054], ["Te", 0.9458, 0.6417, 0.1367], ["Mo", 0.1139, 0.1425, 0.0712], ["Te", 0.7783, 0.8076, 0.0059], ["Te", 0.7796, 0.8088, 0.1364], ["Mo", 0.2788, 0.4744, 0.0716], ["Te", 0.9469, 0.1417, 0.0062], ["Te", 0.9466, 0.1412, 0.1363], ["Mo", 0.4442, 0.8066, 0.072], ["Te", 0.1118, 0.4722, 0.0057], ["Te", 0.1124, 0.475, 0.1364], ["Mo", 0.4455, 0.3072, 0.0706], ["Te", 0.1119, 0.9752, 0.0055], ["Te", 0.1136, 0.9749, 0.1357], ["Mo", 0.6123, 0.6423, 0.0715], ["Te", 0.2795, 0.3086, 0.0055], ["Te", 0.2804, 0.3082, 0.1362], ["Mo", 0.7799, 0.9746, 0.0711], ["Te", 0.4446, 0.6404, 0.0065], ["Te", 0.4452, 0.6411, 0.1374], ["Mo", 0.6117, 0.1414, 0.0712], ["Te", 0.2782, 0.8057, 0.0053], ["Te", 0.2746, 0.8053, 0.1345], ["Mo", 0.7797, 0.4754, 0.071], ["Te", 0.4465, 0.1418, 0.0048], ["Te", 0.4448, 0.139, 0.1357], ["Mo", 0.9454, 0.8078, 0.0711], ["Te", 0.6122, 0.4752, 0.0059], ["Te", 0.6128, 0.4749, 0.1354], ["Mo", 0.9466, 0.308, 0.0715], ["Te", 0.6101, 0.973, 0.0078], ["Te", 0.6129, 0.9748, 0.1365], ["N", 0.7705, 0.2006, 0.7958], ["N", 0.7419, 0.3781, 0.641], ["O", 0.3799, 0.5052, 0.4784], ["O", 0.6846, 0.574, 0.6308], ["N", 0.7907, 0.3702, 0.3528], ["Al", 0.2731, 0.5505, 0.5032], ["N", 0.6104, 0.7396, 0.4563], ["O", 0.2934, 0.7087, 0.8171], ["Al", 0.099, 0.4296, 0.7484], ["Al", 0.6553, 0.9505, 0.3615], ["Al", 0.2058, 0.2917, 0.3294], ["N", 0.5675, 0.3755, 0.8022], ["Al", 0.3738, 0.7262, 0.7559], ["Al", 0.3327, 0.8369, 0.5332], ["O", 0.0127, 0.8909, 0.6145], ["Al", 0.5447, 0.5945, 0.4988], ["Al", 0.3652, 0.5081, 0.7737], ["Al", 0.0424, 0.3889, 0.572], ["O", 0.4513, 0.2839, 0.2339], ["Al", 0.9243, 0.795, 0.7723], ["N", 0.4747, 0.8768, 0.5863], ["Al", 0.6991, 0.2254, 0.3171], ["O", 0.1662, 0.4746, 0.4526], ["O", 0.246, 0.6027, 0.9006], ["N", 0.0395, 0.4548, 0.8134], ["Al", 0.3521, 0.6144, 0.6739], ["N", 0.197, 0.0008, 0.6974], ["O", 0.2608, 0.4421, 0.3574], ["Al", 0.8596, 0.9052, 0.6189], ["Al", 0.9006, 0.1446, 0.6367], ["N", 0.2923, 0.0868, 0.5964], ["O", 0.7527, 0.9902, 0.9209], ["Al", 0.9599, 0.5324, 0.7796], ["N", 0.5182, 0.147, 0.3099], ["O", 0.3445, 0.1796, 0.78], ["N", 0.6605, 0.549, 0.5103], ["Al", 0.5615, 0.0122, 0.4699], ["O", 0.5591, 0.9087, 0.3083], ["N", 0.6957, 0.0146, 0.7248], ["O", 0.3381, 0.6561, 0.4083], ["O", 0.7792, 0.7822, 0.5694], ["O", 0.0944, 0.5527, 0.368], ["Al", 0.3585, 0.4856, 0.5846], ["Al", 0.4399, 0.2463, 0.8363], ["O", 0.8, 0.4564, 0.7914], ["Al", 0.1737, 0.6891, 0.3264], ["N", 0.2224, 0.8278, 0.3683], ["N", 0.3686, 0.7211, 0.5027], ["O", 0.8843, 0.5418, 0.4139], ["Al", 0.0627, 0.8527, 0.6703], ["Al", 0.1372, 0.9955, 0.5701], ["Al", 0.5333, 0.02, 0.2747], ["N", 0.5234, 0.9188, 0.4119], ["O", 0.2141, 0.4811, 0.5594], ["O", 0.1163, 0.6653, 0.4674], ["Al", 0.4276, 0.9964, 0.8318], ["Al", 0.093, 0.0776, 0.6996], ["N", 0.4365, 0.8975, 0.2343], ["Al", 0.9375, 0.2773, 0.8169], ["Al", 0.3258, 0.504, 0.4153], ["Al", 0.6757, 0.2039, 0.6378], ["Al", 0.7692, 0.2571, 0.5188], ["N", 0.2657, 0.5507, 0.7329], ["O", 0.4816, 0.6531, 0.2768], ["Al", 0.3173, 0.5378, 0.2994], ["Al", 0.8335, 0.1792, 0.7313], ["Al", 0.4732, 0.3022, 0.7453], ["N", 0.3841, 0.0889, 0.4141], ["Al", 0.7217, 0.4497, 0.3907], ["N", 0.4795, 0.0402, 0.6644], ["N", 0.7044, 0.9206, 0.8298], ["N", 0.4545, 0.2379, 0.503], ["Al", 0.6238, 0.6523, 0.2947], ["Al", 0.6023, 0.3888, 0.5285], ["N", 0.0059, 0.249, 0.7525], ["O", 0.2733, 0.453, 0.8252], ["Al", 0.8754, 0.6775, 0.4275], ["O", 0.6871, 0.1592, 0.5753], ["Al", 0.1738, 0.6131, 0.4227], ["N", 0.9385, 0.3187, 0.5192], ["Al", 0.3573, 0.1018, 0.6585], ["Al", 0.9001, 0.7152, 0.2833], ["O", 0.5868, 0.2105, 0.7412], ["O", 0.9173, 0.7731, 0.7068], ["N", 0.9975, 0.6635, 0.3154], ["O", 0.0477, 0.1984, 0.3352], ["O", 0.539, 0.4832, 0.3077], ["O", 0.7416, 0.3792, 0.5351], ["N", 0.9069, 0.9741, 0.4813], ["Al", 0.6294, 0.67, 0.3994], ["Al", 0.9102, 0.1527, 0.3659], ["Al", 0.6488, 0.0004, 0.5731], ["Al", 0.6638, 0.2822, 0.7972], ["O", 0.2658, 0.6859, 0.6456], ["O", 0.2478, 0.7648, 0.7365], ["N", 0.0086, 0.5011, 0.7173], ["N", 0.3561, 0.2545, 0.8884], ["N", 0.4694, 0.7832, 0.6952], ["O", 0.7851, 0.0086, 0.6035], ["O", 0.9547, 0.043, 0.6633], ["N", 0.7153, 0.7902, 0.6607], ["Al", 0.1571, 0.2261, 0.6068], ["Al", 0.8135, 0.6717, 0.5363], ["Al", 0.4335, 0.7748, 0.2741], ["O", 0.9718, 0.8674, 0.3082], ["Al", 0.4164, 0.8605, 0.6483], ["O", 0.2821, 0.388, 0.2726], ["O", 0.0674, 0.0962, 0.5688], ["Al", 0.362, 0.928, 0.4093], ["O", 0.5248, 0.1608, 0.841], ["N", 0.9654, 0.8376, 0.3989], ["Al", 0.3521, 0.3599, 0.681], ["Al", 0.0303, 0.137, 0.7918], ["Al", 0.1501, 0.6509, 0.6936], ["Al", 0.0288, 0.3159, 0.4674], ["Al", 0.0557, 0.1021, 0.5038], ["N", 0.53, 0.7185, 0.8779], ["O", 0.5355, 0.3544, 0.5876], ["O", 0.7525, 0.6607, 0.2624], ["N", 0.7433, 0.1299, 0.3544], ["O", 0.1933, 0.2282, 0.6705], ["N", 0.6688, 0.1928, 0.4599], ["N", 0.7591, 0.7025, 0.7965], ["Al", 0.1895, 0.5217, 0.8464], ["N", 0.2738, 0.6557, 0.2905], ["N", 0.4513, 0.2821, 0.6778], ["N", 0.2647, 0.9408, 0.813], ["N", 0.1501, 0.0069, 0.4987], ["Al", 0.4263, 0.1788, 0.3584], ["Al", 0.5488, 0.0568, 0.7245], ["O", 0.3002, 0.3201, 0.5744], ["O", 0.6882, 0.1597, 0.256], ["N", 0.634, 0.9376, 0.5116], ["O", 0.6783, 0.5255, 0.7183], ["Al", 0.6394, 0.6773, 0.6054], ["Al", 0.8387, 0.4638, 0.5851], ["Al", 0.3189, 0.066, 0.4806], ["N", 0.5577, 0.3322, 0.3948], ["Al", 0.5275, 0.2237, 0.4462], ["N", 0.829, 0.2273, 0.6684], ["N", 0.5071, 0.6336, 0.5621], ["Al", 0.065, 0.6551, 0.6012], ["Al", 0.4994, 0.7743, 0.5448], ["Al", 0.8393, 0.0324, 0.8686], ["O", 0.9302, 0.2615, 0.4151], ["O", 0.0397, 0.2698, 0.6103], ["N", 0.9755, 0.1657, 0.8481], ["N", 0.3437, 0.2633, 0.3359], ["O", 0.8299, 0.9889, 0.375], ["O", 0.0221, 0.7051, 0.7871], ["N", 0.3838, 0.5006, 0.648], ["Al", 0.7519, 0.6677, 0.6867], ["Al", 0.8638, 0.8713, 0.3555], ["O", 0.7222, 0.5957, 0.4001], ["N", 0.9941, 0.4802, 0.6099], ["Al", 0.901, 0.4055, 0.6666], ["Al", 0.6068, 0.407, 0.6479], ["Al", 0.7772, 0.2407, 0.4052], ["Al", 0.942, 0.5217, 0.3564], ["Al", 0.3874, 0.2358, 0.5652], ["Al", 0.7418, 0.8924, 0.4837], ["Al", 0.4079, 0.3549, 0.2771], ["O", 0.4783, 0.5312, 0.3961], ["Al", 0.672, 0.0193, 0.791], ["N", 0.9231, 0.6279, 0.5667], ["N", 0.6884, 0.7661, 0.3455], ["Al", 0.4794, 0.4082, 0.3657], ["Al", 0.468, 0.7674, 0.4444], ["N", 0.4645, 0.9065, 0.8825], ["Al", 0.6343, 0.7434, 0.8175], ["O", 0.3917, 0.4006, 0.7428], ["Al", 0.613, 0.891, 0.89], ["Al", 0.6985, 0.5265, 0.7825], ["Al", 0.2205, 0.0256, 0.7687], ["Al", 0.1943, 0.7824, 0.7941], ["O", 0.1166, 0.2444, 0.4763], ["Al", 0.3768, 0.7285, 0.875], ["N", 0.3873, 0.9581, 0.4863], ["Al", 0.0374, 0.6953, 0.5119], ["O", 0.4916, 0.6745, 0.7798], ["O", 0.1731, 0.7653, 0.5564], ["O", 0.0846, 0.7263, 0.6582], ["Al", 0.64, 0.8624, 0.695], ["N", 0.9281, 0.7404, 0.4871], ["Al", 0.9978, 0.8994, 0.4632], ["N", 0.0502, 0.0092, 0.7676], ["Al", 0.0698, 0.8241, 0.3539], ["O", 0.505, 0.9651, 0.7817], ["H", 0.5171, 0.3375, 0.2117], ["H", 0.7538, 0.1503, 0.241], ["H", 0.3562, 0.8827, 0.2185], ["H", 0.5041, 0.1916, 0.2806], ["H", 0.2882, 0.1728, 0.9029], ["H", 0.3183, 0.3109, 0.884], ["H", 0.4459, 0.9358, 0.9146], ["H", 0.5123, 0.6463, 0.9006]]}, "structure_after_r2scan": {"lattice_angstrom": [[12.271, 0.0, 0.0], [-6.135, 10.627, 0.0], [0.0, 0.0, 27.555]], "sites_fractional": [["Mo", 0.0873, 0.5667, 0.0682], ["Te", 0.7556, 0.2313, 0.0021], ["Te", 0.7571, 0.2328, 0.1325], ["Mo", 0.2578, 0.9, 0.0703], ["Te", 0.9229, 0.5662, 0.0017], ["Te", 0.9212, 0.565, 0.134], ["Mo", 0.0893, 0.0665, 0.0703], ["Te", 0.7563, 0.7329, 0.0018], ["Te", 0.7554, 0.7335, 0.1336], ["Mo", 0.2564, 0.3991, 0.0689], ["Te", 0.9274, 0.0657, 0.0032], ["Te", 0.9211, 0.0656, 0.1344], ["Mo", 0.4171, 0.7269, 0.0702], ["Te", 0.0892, 0.3994, 0.0031], ["Te", 0.0876, 0.3984, 0.1331], ["Mo", 0.4203, 0.2319, 0.0682], ["Te", 0.0904, 0.8997, 0.0051], ["Te", 0.0868, 0.8962, 0.1345], ["Mo", 0.5889, 0.5696, 0.0678], ["Te", 0.2527, 0.2313, 0.0041], ["Te", 0.2562, 0.2333, 0.1348], ["Mo", 0.7594, 0.8996, 0.0676], ["Te", 0.4198, 0.5647, 0.0031], ["Te", 0.4222, 0.5636, 0.1352], ["Mo", 0.5881, 0.0675, 0.0683], ["Te", 0.2555, 0.7345, 0.0044], ["Te", 0.252, 0.7291, 0.1349], ["Mo", 0.7592, 0.4, 0.0673], ["Te", 0.4203, 0.0656, 0.0033], ["Te", 0.4245, 0.0698, 0.1344], ["Mo", 0.9196, 0.7293, 0.0683], ["Te", 0.5887, 0.3999, 0.0029], ["Te", 0.5922, 0.4022, 0.1307], ["Mo", 0.9216, 0.23, 0.0676], ["Te", 0.5838, 0.8938, 0.0064], ["Te", 0.5907, 0.8991, 0.1329], ["N", 0.7748, 0.2154, 0.7967], ["N", 0.7499, 0.3947, 0.6413], ["O", 0.3862, 0.5213, 0.4784], ["O", 0.6893, 0.5888, 0.6322], ["N", 0.7935, 0.3832, 0.3523], ["Al", 0.2788, 0.5662, 0.503], ["N", 0.6156, 0.754, 0.4556], ["O", 0.2975, 0.7231, 0.8178], ["Al", 0.1054, 0.4448, 0.7497], ["Al", 0.6561, 0.9686, 0.3619], ["Al", 0.2081, 0.3021, 0.3299], ["N", 0.5735, 0.3905, 0.8028], ["Al", 0.3794, 0.7421, 0.7567], ["Al", 0.339, 0.8513, 0.5337], ["O", 0.0174, 0.9065, 0.6155], ["Al", 0.551, 0.6097, 0.4989], ["Al", 0.3719, 0.5243, 0.7738], ["Al", 0.0487, 0.4035, 0.5724], ["O", 0.4428, 0.2777, 0.2362], ["Al", 0.9295, 0.8107, 0.7739], ["N", 0.4816, 0.8921, 0.5865], ["Al", 0.7003, 0.237, 0.3168], ["O", 0.1709, 0.4878, 0.4529], ["O", 0.2507, 0.6125, 0.9007], ["N", 0.0445, 0.4703, 0.8137], ["Al", 0.3572, 0.6297, 0.6744], ["N", 0.2008, 0.015, 0.6984], ["O", 0.2634, 0.4529, 0.3577], ["Al", 0.8649, 0.9199, 0.62], ["Al", 0.9072, 0.1601, 0.6375], ["N", 0.2962, 0.1035, 0.5972], ["O", 0.7485, 0.0264, 0.9218], ["Al", 0.9651, 0.5475, 0.7802], ["N", 0.5188, 0.1549, 0.3108], ["O", 0.3519, 0.1951, 0.7786], ["N", 0.6661, 0.5638, 0.5118], ["Al", 0.5664, 0.0272, 0.4706], ["O", 0.5619, 0.9212, 0.3084], ["N", 0.7002, 0.0293, 0.7262], ["O", 0.3417, 0.6692, 0.4091], ["O", 0.7852, 0.7973, 0.5706], ["O", 0.0978, 0.5652, 0.3686], ["Al", 0.3635, 0.5011, 0.5847], ["Al", 0.4442, 0.2606, 0.8356], ["O", 0.8055, 0.4711, 0.7922], ["Al", 0.1785, 0.7021, 0.327], ["N", 0.2249, 0.84, 0.3695], ["N", 0.376, 0.7371, 0.5028], ["O", 0.8882, 0.5543, 0.4139], ["Al", 0.0666, 0.867, 0.6712], ["Al", 0.1411, 0.01, 0.5707], ["Al", 0.5335, 0.0299, 0.2735], ["N", 0.5274, 0.9334, 0.4124], ["O", 0.2198, 0.4968, 0.5592], ["O", 0.1215, 0.6772, 0.469], ["Al", 0.4305, 0.0108, 0.8329], ["Al", 0.0979, 0.0934, 0.7009], ["N", 0.44, 0.905, 0.2332], ["Al", 0.9424, 0.2937, 0.8176], ["Al", 0.3295, 0.5168, 0.4151], ["Al", 0.6842, 0.2211, 0.638], ["Al", 0.775, 0.2715, 0.5189], ["N", 0.2717, 0.5669, 0.7334], ["O", 0.4851, 0.6628, 0.2764], ["Al", 0.3207, 0.5479, 0.299], ["Al", 0.8382, 0.1936, 0.7324], ["Al", 0.483, 0.3189, 0.7451], ["N", 0.3881, 0.1026, 0.415], ["Al", 0.7255, 0.463, 0.3906], ["N", 0.481, 0.0519, 0.6653], ["N", 0.7094, 0.9378, 0.8328], ["N", 0.46, 0.2528, 0.5033], ["Al", 0.6277, 0.66, 0.2928], ["Al", 0.6083, 0.4029, 0.5289], ["N", 0.0096, 0.2637, 0.7543], ["O", 0.2744, 0.4637, 0.8236], ["Al", 0.8795, 0.6898, 0.4284], ["O", 0.6931, 0.174, 0.5758], ["Al", 0.1771, 0.626, 0.4231], ["N", 0.9444, 0.3325, 0.5196], ["Al", 0.3607, 0.1162, 0.6593], ["Al", 0.9035, 0.7268, 0.2833], ["O", 0.5925, 0.2266, 0.7415], ["O", 0.922, 0.7888, 0.7083], ["N", 0.0024, 0.6772, 0.316], ["O", 0.0499, 0.2064, 0.3368], ["O", 0.5406, 0.4906, 0.3063], ["O", 0.748, 0.3937, 0.5357], ["N", 0.9131, 0.9898, 0.4804], ["Al", 0.6333, 0.6817, 0.3985], ["Al", 0.9115, 0.1625, 0.3668], ["Al", 0.6552, 0.0153, 0.5736], ["Al", 0.669, 0.2973, 0.7981], ["O", 0.2705, 0.7012, 0.6463], ["O", 0.2532, 0.7804, 0.7373], ["N", 0.0154, 0.5164, 0.7181], ["N", 0.3553, 0.2673, 0.8858], ["N", 0.4747, 0.7981, 0.6957], ["O", 0.7907, 0.0238, 0.6045], ["O", 0.9603, 0.0588, 0.6644], ["N", 0.7207, 0.8047, 0.6619], ["Al", 0.1634, 0.2401, 0.6073], ["Al", 0.8197, 0.687, 0.5374], ["Al", 0.4379, 0.785, 0.2744], ["O", 0.9747, 0.8788, 0.3084], ["Al", 0.4216, 0.8748, 0.6487], ["O", 0.2828, 0.3968, 0.2729], ["O", 0.0717, 0.1111, 0.5691], ["Al", 0.3648, 0.9411, 0.4098], ["O", 0.5289, 0.1753, 0.8411], ["N", 0.9675, 0.8493, 0.3992], ["Al", 0.3588, 0.3757, 0.6815], ["Al", 0.0362, 0.1535, 0.7943], ["Al", 0.1557, 0.6664, 0.6945], ["Al", 0.0344, 0.3296, 0.4675], ["Al", 0.0612, 0.1166, 0.5039], ["N", 0.5353, 0.7365, 0.8799], ["O", 0.5416, 0.3681, 0.5878], ["O", 0.7571, 0.6687, 0.2606], ["N", 0.7474, 0.1449, 0.3548], ["O", 0.1999, 0.243, 0.6711], ["N", 0.6738, 0.2079, 0.46], ["N", 0.7642, 0.7192, 0.798], ["Al", 0.1934, 0.5331, 0.8469], ["N", 0.2785, 0.6672, 0.2919], ["N", 0.458, 0.2977, 0.6778], ["N", 0.2681, 0.9558, 0.8138], ["N", 0.1551, 0.0213, 0.4994], ["Al", 0.4289, 0.1901, 0.3587], ["Al", 0.5526, 0.0718, 0.7254], ["O", 0.3059, 0.3358, 0.5746], ["O", 0.6873, 0.1709, 0.2561], ["N", 0.6412, 0.9533, 0.5118], ["O", 0.6856, 0.541, 0.7198], ["Al", 0.645, 0.692, 0.6061], ["Al", 0.8459, 0.4796, 0.5854], ["Al", 0.3244, 0.08, 0.4813], ["N", 0.5611, 0.3445, 0.3941], ["Al", 0.5319, 0.2383, 0.4462], ["N", 0.8353, 0.2426, 0.6693], ["N", 0.513, 0.6489, 0.5624], ["Al", 0.072, 0.67, 0.602], ["Al", 0.5072, 0.7905, 0.5446], ["Al", 0.8405, 0.0568, 0.8715], ["O", 0.9335, 0.2731, 0.4158], ["O", 0.0464, 0.2852, 0.611], ["N", 0.9811, 0.1841, 0.8502], ["N", 0.3458, 0.2737, 0.3365], ["O", 0.8264, 0.9971, 0.375], ["O", 0.0273, 0.7201, 0.7877], ["N", 0.3877, 0.5153, 0.6482], ["Al", 0.7565, 0.6826, 0.6881], ["Al", 0.8655, 0.8819, 0.355], ["O", 0.7248, 0.6064, 0.4027], ["N", 0.0004, 0.4949, 0.6104], ["Al", 0.9083, 0.421, 0.6673], ["Al", 0.6129, 0.4215, 0.6479], ["Al", 0.7827, 0.257, 0.405], ["Al", 0.9457, 0.534, 0.3562], ["Al", 0.3927, 0.2513, 0.5655], ["Al", 0.7477, 0.9084, 0.4823], ["Al", 0.4074, 0.3613, 0.2764], ["O", 0.4817, 0.5434, 0.3953], ["Al", 0.6759, 0.0339, 0.7926], ["N", 0.9303, 0.6436, 0.5674], ["N", 0.6948, 0.7711, 0.3439], ["Al", 0.4818, 0.4197, 0.3647], ["Al", 0.4727, 0.781, 0.4441], ["N", 0.463, 0.9198, 0.8838], ["Al", 0.6402, 0.7609, 0.8201], ["O", 0.4013, 0.4188, 0.7428], ["Al", 0.6134, 0.9094, 0.8933], ["Al", 0.7046, 0.5425, 0.7841], ["Al", 0.2257, 0.0415, 0.7698], ["Al", 0.1995, 0.7974, 0.7949], ["O", 0.123, 0.2588, 0.4761], ["Al", 0.3795, 0.7422, 0.8762], ["N", 0.3927, 0.9727, 0.487], ["Al", 0.0438, 0.7111, 0.5128], ["O", 0.4976, 0.6905, 0.7812], ["O", 0.1801, 0.7805, 0.5573], ["O", 0.0882, 0.7404, 0.6592], ["Al", 0.6453, 0.8767, 0.6965], ["N", 0.9338, 0.7553, 0.4877], ["Al", 0.0032, 0.9138, 0.463], ["N", 0.0561, 0.0264, 0.769], ["Al", 0.0725, 0.8363, 0.3541], ["O", 0.509, 0.9804, 0.7826], ["H", 0.5029, 0.3182, 0.2104], ["H", 0.75, 0.1696, 0.2355], ["H", 0.3634, 0.8876, 0.2138], ["H", 0.5021, 0.198, 0.2814], ["H", 0.2939, 0.1881, 0.9036], ["H", 0.3156, 0.3222, 0.8827], ["H", 0.4447, 0.951, 0.9155], ["H", 0.5179, 0.6651, 0.903]]}, "definitions": "The barrier for holes is the channel's valence edge less the insulator's, and that for electrons is the insulator's conduction edge less the channel's. By our own rule, the glass's valence edge passes over one filled level for every 20 anions, which in oxides usually puts it 0.2 to 0.7 eV under the highest, and with nitrogen can put it further. Its conduction edge passes over up to as many empty levels that are spread over fewer than ten atoms.", "run_times": ["r²SCAN and HSE06 on the channel in our DFT code, 2 runs (3 to 12 atoms): 17 to 235 s each on 16 vCPUs (AMD EPYC, Intel Xeon).", "melt, quench and vibrations of the glass with PET-MAD, 6 runs (132 atoms): 2,852 to 2,933 s each on 4 vCPUs (AMD EPYC).", "r²SCAN relaxation of the glass in our DFT code, 6 runs (132 atoms): 133 to 817 s each on 16 vCPUs (AMD EPYC, Intel Xeon).", "levels of the glass in our DFT code, once with HSE06 and twice with dielectric-dependent PBE0, 6 runs (132 atoms): 118 to 254 s each on 16 vCPUs (AMD EPYC, Intel Xeon).", "melt and quench of the film with PET-MAD, 16 runs (196 atoms): 1,277 to 6,641 s each on 4 vCPUs (AMD EPYC, Intel Xeon).", "relaxation of the sheet on the film with PET-MAD and D3, 16 runs (232 atoms): 444 to 1,303 s each on 4 vCPUs (AMD EPYC).", "r²SCAN+rVV10 relaxation of the stack in our DFT code, 16 runs (232 atoms): 84 to 193 s each on 16 vCPUs (AMD EPYC, Intel Xeon)."]}